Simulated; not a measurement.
{"material": "Al₀.₁₂₅Ga₀.₈₇₅N/GaN on Mg₀.₀₆₂₅Zn₀.₉₃₇₅O(0001)", "family": "junctions of wurtzite nitrides and oxides", "design": {"substrate": "Mg0.0625Zn0.9375O", "face": "0001", "first": "Al0.125Ga0.875N", "second": "GaN"}, "junction": "Al₀.₁₂₅Ga₀.₈₇₅N/GaN on Mg₀.₀₆₂₅Zn₀.₉₃₇₅O(0001)", "substrate": "Mg0.0625Zn0.9375O", "face": "0001", "method": "VASP. Each layer is strained to the substrate's lattice and relaxed in r²SCAN+rVV10. Its band edges are HSE06's, plus the shift that spin–orbit coupling gives the valence edge in r²SCAN. A superlattice of the two, relaxed in r²SCAN, lines them up. An alloy's conduction edge is the centre of its lowest unfolded valley.", "check_against_measurements": {"summary": "Against ten measured wurtzite junctions, all with GaN or ZnO as one side, changes in the barrier for holes were worse than predicting none. That comes from ScAlN on GaN, which missed a second-hand value (Jin et al., 2020, as quoted by Lonergan et al., 2026) by 0.79 eV. Our DFT code gives the same barrier within 0.01, and the cause is unchecked. Scandium was left out of these rules after that was seen. The other nine missed by 0.07 on average, where their measured barriers average only 0.11 and none is over 0.25, so they miss the bar too. Of four barriers for electrons, two came out at about half the measured value, and one at over twice it. Larger barriers are unchecked, and the gaps weren't scored.", "properties": {"barrier for electrons": {"bar": "missed, with only four measured junctions against the six needed, which were 0.18 eV off on barriers that average 0.33", "least_change_taken_as_resolved": "0.35 eV"}, "barrier for holes": {"bar": "missed, with an error in a change of 0.25 eV, or 0.09 without one junction with scandium, where predicting no change has 0.17 and the bar is half of that", "least_change_taken_as_resolved": "0.35 eV"}}, "failed": {"barrier for holes, counting one junction with scandium, which was then left out of the family": "an error in a change of 0.25 eV, against a bar of 0.09 and 0.17 for predicting no change"}}, "limits": "The atoms are at rest and the interfaces abrupt. Each layer is taken as coherent and uniform, whether or not it could be grown so. This method's gaps are mostly too small, by up to about 0.3 eV in cubic III–V compounds, 0.5 in cubic II–VI ones and 0.9 in ZnO, so it can close a narrow gap that is really open. On this polar face the layers' polarisation gives them fields. The barriers are the steps at the interfaces, without those. An alloy's small cell can split its top valence bands without any strain, which lifts its valence edge. The small cell also mixes the valleys, so the conduction edge can lie 0.3 eV above the cell's lowest level, and is then uncertain by about 0.1. The line-up is the mean over two cuts of the alloy's cell, of which the first is shown.", "definition": "A barrier is the step in energy that a carrier meets in passing from the first layer into the second, as the mean of the superlattice's two interfaces. For electrons it is the second layer's conduction edge less the first's, and for holes the first layer's valence edge less the second's.", "barriers_eV": {"HSE06": {"electrons": -0.123, "holes": -0.089}, "HSE06 with spin–orbit coupling": {"electrons": -0.123, "holes": -0.091}}, "alignment_as_calculated": "of type I, with both carriers in the second layer, though its smaller barrier is near enough to zero for the method's error to change the type", "fields_along_0001_in_the_superlattices_layers_MV_per_cm": [0.5, -0.5], "first_layer": {"material": "Al0.125Ga0.875N", "cell": "one special quasirandom structure of 32 atoms", "unstrained_a_by_Vegards_law_A": 3.172, "mean_strain_in_plane_percent": 1.8, "strain_along_growth_axis_percent": -0.81, "mean_tensile_stress_in_plane_GPa": 7.8, "mean_bond_lengths_A": {"Al–N": 1.913, "Ga–N": 1.964}, "band_gap_eV": {"HSE06": 3.241, "HSE06 with spin–orbit coupling": 3.244}, "HSE06_valleys_above_conduction_edge_eV": {"Γ": [0.0], "U": [2.16, 2.17, 2.16], "M": [2.81, 2.82, 2.81], "K": [3.19]}, "r2SCAN_splitting_of_top_two_valence_bands_by_strain_and_the_cells_low_symmetry_eV": 0.112, "structure_before_relaxing": {"cell_A": [[6.458, 0.0, 0.0], [-3.229, 5.593, 0.0], [0.0, 0.0, 10.2]], "symbols": ["Al", "N", "Ga", "N", "Ga", "N", "Ga", "N", "Ga", "N", "Al", "N", "Ga", "N", "Ga", "N", "Ga", "N", "Ga", "N", "Ga", "N", "Ga", "N", "Ga", "N", "Ga", "N", "Ga", "N", "Ga", "N"], "positions_A": [[0.0, 1.864, 1.275], [0.0, 1.864, 3.188], [1.614, 0.932, 3.825], [1.614, 0.932, 0.638], [0.0, 1.864, 6.375], [0.0, 1.864, 8.288], [1.614, 0.932, 8.925], [1.614, 0.932, 5.738], [-1.614, 4.661, 1.275], [-1.614, 4.661, 3.188], [0.0, 3.729, 3.825], [0.0, 3.729, 0.638], [-1.614, 4.661, 6.375], [-1.614, 4.661, 8.288], [0.0, 3.729, 8.925], [0.0, 3.729, 5.738], [3.229, 1.864, 1.275], [3.229, 1.864, 3.188], [4.844, 0.932, 3.825], [4.844, 0.932, 0.638], [3.229, 1.864, 6.375], [3.229, 1.864, 8.288], [4.844, 0.932, 8.925], [4.844, 0.932, 5.738], [1.614, 4.661, 1.275], [1.614, 4.661, 3.188], [3.229, 3.729, 3.825], [3.229, 3.729, 0.638], [1.614, 4.661, 6.375], [1.614, 4.661, 8.288], [3.229, 3.729, 8.925], [3.229, 3.729, 5.738]]}, "structure_after_relaxing": {"cell_A": [[6.458, 0.0, 0.0], [-3.229, 5.593, 0.0], [0.0, 0.0, 10.226]], "symbols": ["Al", "N", "Ga", "N", "Ga", "N", "Ga", "N", "Ga", "N", "Al", "N", "Ga", "N", "Ga", "N", "Ga", "N", "Ga", "N", "Ga", "N", "Ga", "N", "Ga", "N", "Ga", "N", "Ga", "N", "Ga", "N"], "positions_A": [[-0.0, 1.867, 1.272], [0.0, 1.907, 3.176], [1.608, 0.935, 3.808], [1.576, 0.951, 0.68], [0.0, 1.871, 6.366], [0.0, 1.867, 8.319], [1.61, 0.932, 8.942], [1.613, 0.933, 5.763], [-1.611, 4.66, 1.271], [-1.579, 4.641, 3.23], [0.0, 3.723, 3.805], [-0.0, 3.686, 0.674], [-1.606, 4.658, 6.365], [-1.609, 4.661, 8.325], [-0.0, 3.725, 8.944], [0.0, 3.726, 5.707], [3.229, 1.863, 1.262], [3.229, 1.865, 3.211], [4.85, 0.935, 3.808], [4.882, 0.951, 0.68], [3.229, 1.862, 6.376], [3.229, 1.861, 8.334], [4.848, 0.932, 8.942], [4.845, 0.933, 5.763], [1.611, 4.66, 1.271], [1.579, 4.641, 3.23], [3.229, 3.73, 3.818], [3.229, 3.732, 0.659], [1.606, 4.658, 6.365], [1.609, 4.661, 8.325], [3.229, 3.73, 8.932], [3.229, 3.729, 5.772]]}}, "second_layer": {"material": "GaN", "cell": "four atoms", "unstrained_a_by_Vegards_law_A": 3.182, "mean_strain_in_plane_percent": 1.48, "strain_along_growth_axis_percent": -0.69, "mean_tensile_stress_in_plane_GPa": 6.4, "mean_bond_lengths_A": {"Ga–N": 1.962}, "band_gap_eV": {"HSE06": 3.029, "HSE06 with spin–orbit coupling": 3.029}, "HSE06_valleys_above_conduction_edge_eV": {"Γ": [-0.0], "U": [2.31, 2.31, 2.31], "M": [3.06, 3.06, 3.06], "K": [3.41]}, "r2SCAN_splitting_of_top_two_valence_bands_eV": 0.082, "structure_before_relaxing": {"cell_A": [[3.229, 0.0, 0.0], [-1.614, 2.796, 0.0], [0.0, 0.0, 5.136]], "symbols": ["Ga", "N", "Ga", "N"], "positions_A": [[0.0, 1.864, 1.284], [0.0, 1.864, 3.21], [1.614, 0.932, 3.852], [1.614, 0.932, 0.642]]}, "structure_after_relaxing": {"cell_A": [[3.229, 0.0, 0.0], [-1.614, 2.796, 0.0], [0.0, 0.0, 5.145]], "symbols": ["Ga", "N", "Ga", "N"], "positions_A": [[0.0, 1.864, 1.273], [0.0, 1.864, 3.229], [1.614, 0.932, 3.846], [1.614, 0.932, 0.657]]}}, "superlattice_before_relaxing": {"cell_A": [[6.458, 0.0, 0.0], [-3.229, 5.593, 0.0], [0.0, 0.0, 30.776]], "symbols": ["Al", "N", "Ga", "N", "Ga", "N", "Ga", "N", "Ga", "N", "Al", "N", "Ga", "N", "Ga", "N", "Ga", "N", "Ga", "N", "Ga", "N", "Ga", "N", "Ga", "N", "Ga", "N", "Ga", "N", "Ga", "N", "Al", "N", "Ga", "N", "Ga", "N", "Al", "N", "Ga", "N", "Ga", "N", "Ga", "N", "Ga", "N", "Ga", "N", "Ga", "N", "Ga", "N", "Ga", "N", "Ga", "N", "Ga", "N", "Ga", "N", "Ga", "N", "Ga", "N", "Ga", "N", "Ga", "N", "Ga", "N", "Ga", "N", "Ga", "N", "Ga", "N", "Ga", "N", "Ga", "N", "Ga", "N", "Ga", "N", "Ga", "N", "Ga", "N", "Ga", "N", "Ga", "N", "Ga", "N"], "positions_A": [[0.0, 1.867, 1.272], [0.0, 1.907, 3.176], [1.608, 0.935, 3.808], [1.576, 0.951, 0.68], [0.0, 1.871, 6.366], [0.0, 1.867, 8.319], [1.61, 0.932, 8.942], [1.613, 0.933, 5.763], [-1.611, 4.66, 1.271], [-1.579, 4.641, 3.23], [0.0, 3.723, 3.805], [0.0, 3.686, 0.674], [-1.606, 4.658, 6.365], [-1.609, 4.661, 8.325], [-0.0, 3.725, 8.944], [0.0, 3.726, 5.707], [3.229, 1.863, 1.262], [3.229, 1.865, 3.211], [4.85, 0.935, 3.808], [4.882, 0.951, 0.68], [3.229, 1.862, 6.376], [3.229, 1.861, 8.334], [4.848, 0.932, 8.942], [4.845, 0.933, 5.763], [1.611, 4.66, 1.271], [1.579, 4.641, 3.23], [3.229, 3.73, 3.818], [3.229, 3.732, 0.659], [1.606, 4.658, 6.365], [1.609, 4.661, 8.325], [3.229, 3.73, 8.932], [3.229, 3.729, 5.772], [0.0, 1.867, 11.499], [0.0, 1.907, 13.403], [1.608, 0.935, 14.035], [1.576, 0.951, 10.906], [-1.611, 4.66, 11.498], [-1.579, 4.641, 13.456], [0.0, 3.723, 14.031], [0.0, 3.686, 10.9], [3.229, 1.863, 11.488], [3.229, 1.865, 13.437], [4.85, 0.935, 14.035], [4.882, 0.951, 10.906], [1.611, 4.66, 11.498], [1.579, 4.641, 13.456], [3.229, 3.73, 14.045], [3.229, 3.732, 10.886], [-0.0, 1.864, 16.613], [0.0, 1.864, 18.569], [1.614, 0.932, 19.185], [1.614, 0.932, 15.996], [-0.0, 1.864, 21.758], [0.0, 1.864, 23.714], [1.614, 0.932, 24.331], [1.614, 0.932, 21.142], [-0.0, 1.864, 26.903], [0.0, 1.864, 28.86], [1.614, 0.932, 29.476], [1.614, 0.932, 26.287], [-1.614, 4.661, 16.613], [-1.614, 4.661, 18.569], [-0.0, 3.729, 19.185], [-0.0, 3.729, 15.996], [-1.614, 4.661, 21.758], [-1.614, 4.661, 23.714], [-0.0, 3.729, 24.331], [-0.0, 3.729, 21.142], [-1.614, 4.661, 26.903], [-1.614, 4.661, 28.86], [-0.0, 3.729, 29.476], [-0.0, 3.729, 26.287], [3.229, 1.864, 16.613], [3.229, 1.864, 18.569], [4.844, 0.932, 19.185], [4.844, 0.932, 15.996], [3.229, 1.864, 21.758], [3.229, 1.864, 23.714], [4.844, 0.932, 24.331], [4.844, 0.932, 21.142], [3.229, 1.864, 26.903], [3.229, 1.864, 28.86], [4.844, 0.932, 29.476], [4.844, 0.932, 26.287], [1.614, 4.661, 16.613], [1.615, 4.661, 18.569], [3.229, 3.729, 19.185], [3.229, 3.729, 15.996], [1.614, 4.661, 21.758], [1.615, 4.661, 23.714], [3.229, 3.729, 24.331], [3.229, 3.729, 21.142], [1.614, 4.661, 26.903], [1.615, 4.661, 28.86], [3.229, 3.729, 29.476], [3.229, 3.729, 26.287]]}, "superlattice_after_relaxing": {"cell_A": [[6.458, 0.0, 0.0], [-3.229, 5.593, 0.0], [0.0, 0.0, 30.776]], "symbols": ["Al", "N", "Ga", "N", "Ga", "N", "Ga", "N", "Ga", "N", "Al", "N", "Ga", "N", "Ga", "N", "Ga", "N", "Ga", "N", "Ga", "N", "Ga", "N", "Ga", "N", "Ga", "N", "Ga", "N", "Ga", "N", "Al", "N", "Ga", "N", "Ga", "N", "Al", "N", "Ga", "N", "Ga", "N", "Ga", "N", "Ga", "N", "Ga", "N", "Ga", "N", "Ga", "N", "Ga", "N", "Ga", "N", "Ga", "N", "Ga", "N", "Ga", "N", "Ga", "N", "Ga", "N", "Ga", "N", "Ga", "N", "Ga", "N", "Ga", "N", "Ga", "N", "Ga", "N", "Ga", "N", "Ga", "N", "Ga", "N", "Ga", "N", "Ga", "N", "Ga", "N", "Ga", "N", "Ga", "N"], "positions_A": [[-0.0, 1.868, 1.269], [0.0, 1.908, 3.173], [1.608, 0.936, 3.805], [1.576, 0.952, 0.676], [0.0, 1.871, 6.364], [0.0, 1.867, 8.319], [1.609, 0.932, 8.945], [1.612, 0.934, 5.76], [-1.61, 4.66, 1.269], [-1.579, 4.641, 3.228], [-0.0, 3.723, 3.804], [-0.0, 3.686, 0.668], [-1.606, 4.659, 6.363], [-1.609, 4.661, 8.325], [0.0, 3.725, 8.948], [-0.0, 3.726, 5.706], [3.229, 1.863, 1.261], [3.229, 1.866, 3.21], [4.85, 0.936, 3.805], [4.882, 0.952, 0.676], [3.229, 1.862, 6.375], [3.229, 1.86, 8.335], [4.849, 0.932, 8.945], [4.846, 0.934, 5.76], [1.61, 4.66, 1.269], [1.579, 4.641, 3.228], [3.229, 3.731, 3.819], [3.229, 3.731, 0.657], [1.606, 4.659, 6.363], [1.609, 4.661, 8.325], [3.229, 3.731, 8.93], [3.229, 3.729, 5.772], [0.0, 1.866, 11.503], [0.0, 1.907, 13.407], [1.609, 0.935, 14.041], [1.575, 0.951, 10.909], [-1.612, 4.66, 11.502], [-1.577, 4.64, 13.462], [-0.0, 3.722, 14.038], [-0.0, 3.686, 10.906], [3.229, 1.863, 11.489], [3.229, 1.864, 13.439], [4.849, 0.935, 14.041], [4.883, 0.951, 10.909], [1.612, 4.66, 11.502], [1.577, 4.64, 13.462], [3.229, 3.73, 14.049], [3.229, 3.732, 10.886], [0.0, 1.872, 16.605], [0.0, 1.867, 18.564], [1.614, 0.931, 19.176], [1.612, 0.933, 15.996], [0.0, 1.864, 21.755], [0.0, 1.864, 23.716], [1.615, 0.932, 24.332], [1.614, 0.932, 21.137], [-0.0, 1.864, 26.906], [0.0, 1.864, 28.862], [1.61, 0.934, 29.488], [1.615, 0.932, 26.293], [-1.606, 4.656, 16.6], [-1.611, 4.659, 18.561], [0.0, 3.729, 19.184], [-0.0, 3.724, 15.941], [-1.615, 4.661, 21.755], [-1.615, 4.661, 23.716], [0.0, 3.729, 24.333], [0.0, 3.729, 21.143], [-1.613, 4.662, 26.911], [-1.612, 4.662, 28.871], [0.0, 3.725, 29.485], [-0.0, 3.729, 26.293], [3.229, 1.863, 16.608], [3.229, 1.863, 18.565], [4.844, 0.931, 19.176], [4.846, 0.933, 15.996], [3.229, 1.865, 21.751], [3.229, 1.865, 23.714], [4.843, 0.932, 24.332], [4.844, 0.932, 21.137], [3.229, 1.863, 26.913], [3.229, 1.862, 28.875], [4.848, 0.934, 29.488], [4.843, 0.932, 26.293], [1.606, 4.656, 16.6], [1.611, 4.659, 18.561], [3.229, 3.729, 19.174], [3.229, 3.729, 16.001], [1.615, 4.661, 21.755], [1.615, 4.661, 23.716], [3.229, 3.728, 24.335], [3.229, 3.729, 21.135], [1.613, 4.662, 26.911], [1.612, 4.662, 28.871], [3.229, 3.73, 29.481], [3.229, 3.728, 26.297]]}, "run_times": ["r²SCAN+rVV10 relaxation of a strained layer in VASP, 2 runs (4 to 32 atoms): 91 to 1,225 s each on 16 vCPUs (AMD EPYC, Intel Xeon).", "r²SCAN and HSE06 levels of a strained layer in VASP, 2 runs (4 to 32 atoms): 470 to 2,822 s each on 16 vCPUs (AMD EPYC, Intel Xeon).", "r²SCAN levels of a strained layer, without and with spin–orbit coupling, in VASP, 2 runs (4 to 32 atoms): 59 to 836 s each on 16 vCPUs (AMD EPYC, Intel Xeon).", "r²SCAN relaxation of the superlattice in VASP, 2 runs (96 atoms): 1,045 to 2,100 s each on 60 vCPUs (AMD EPYC)."]}